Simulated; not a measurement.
{"formula": "SrCaGe2O6", "space_group": "C2/c", "property": "electric field gradients and quadrupole couplings", "method": {"name": "r²SCAN", "program": "dft", "known_error": "In our tests on 74 crystals, 83 quadrupole couplings of various elements lay typically 10% from the measured ones, and within 25% four times in five, though small ones can be far off."}, "notes": ["The gradients are for atoms at rest. Vzz is the tensor's principal value of largest size. A coupling is the size of eQVzz/h, for the isotope's tabulated quadrupole moment Q (Stone, IAEA, INDC(NDS)-0833, 2021). A site's number counts its element's sites in the structure's order.", "The remaining notes are on the crystal's structure and ground state.", "The gap in r²SCAN is typically 20 to 30% too narrow, by our tests."], "values": {"sites": {"Sr": {"Vzz_1e21_V_per_m2": 8.48, "asymmetry": 0.77, "isotope": "87Sr", "quadrupole_coupling_size_MHz": 62.5, "highest_NQR_line_MHz": 9.9}, "Ca": {"Vzz_1e21_V_per_m2": -5.6, "asymmetry": 0.07, "isotope": "43Ca", "quadrupole_coupling_size_MHz": 5.52, "highest_NQR_line_MHz": 1.18}, "Ge": {"Vzz_1e21_V_per_m2": -12.4, "asymmetry": 0.54, "isotope": "73Ge", "quadrupole_coupling_size_MHz": 58.9, "highest_NQR_line_MHz": 9.58}, "O1": {"Vzz_1e21_V_per_m2": 10.2, "asymmetry": 0.16, "Vzz_axis": "towards a neighbouring Ge", "isotope": "17O", "quadrupole_coupling_size_MHz": 6.33, "highest_NQR_line_MHz": 1.89}, "O2": {"Vzz_1e21_V_per_m2": 9.48, "asymmetry": 0.14, "Vzz_axis": "towards a neighbouring Ge", "isotope": "17O", "quadrupole_coupling_size_MHz": 5.87, "highest_NQR_line_MHz": 1.75}, "O3": {"Vzz_1e21_V_per_m2": 10.5, "asymmetry": 0.73, "Vzz_axis": "at 24° to its shortest bond (to Ge)", "isotope": "17O", "quadrupole_coupling_size_MHz": 6.47, "highest_NQR_line_MHz": 1.79}}}, "structure": {"cell": {"a": 10.411, "b": 10.349, "c": 5.386, "beta": 98.54}, "sites": [["Sr", "4e", 0, 0.1025, 0.25], ["Ca", "4e", 0, 0.6972, 0.25], ["Ge", "8f", 0.2086, 0.4114, 0.273], ["O", "8f", 0.1213, 0.2848, 0.1356], ["O", "8f", 0.1241, 0.1035, 0.6796], ["O", "8f", 0.1575, 0.4486, 0.575]], "relaxed_in": "r²SCAN", "starting_structure": "a calculated one from the Alexandria database"}, "ground_state": {"method": "r²SCAN", "program": "dft", "energy_above_hull_meV_per_atom": 63, "magnetic_order": "none"}, "notes_on_the_results": {"notes": ["By Löwdin's projections, O1's p orbital along the axis of Vzz holds 1.52 electrons, and the two across it 1.77 each on average; O2's p orbital along the axis of Vzz holds 1.53 electrons, and the two across it 1.76 each on average; O3's p orbital along the axis of Vzz holds 1.51 electrons, and the two across it 1.78 each on average. These counts move charge from anions to cations, so they compare only between sites with like neighbours, and to about 0.03 electron. In our tests such counts followed large changes of a gradient, but not always those of about 10%."]}, "run_times": {"this_property": ["r²SCAN single point with electric field gradients (20 atoms, 144 k-points): 8 s on 16 vCPUs (AMD EPYC).", "r²SCAN single point (20 atoms, 144 k-points): 13 s on 16 vCPUs (AMD EPYC).", "Together these used 5.6 vCPU-minutes."]}}